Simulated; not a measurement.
{"material": "amorphous SiO₂/largely crystalline HfO₂ with an oxide layer of Nd, at 3.6×10¹⁴ cations/cm²", "family": "thinner and thicker dipole layers between amorphous silica and largely crystalline hafnia", "design": {"dopant": "Nd", "codopant": null, "share": 50, "cations": 4}, "added_cations_1e14_per_cm2": {"Nd": 3.63}, "method": "Learned potentials made this structure. NEP89 quenched the two films, and PET-MAD relaxed them, and then, with every mass set to 25 u, melted the middle of the stack at 5000 K, held it at 3200 K for 4.5 ps, cooled it to 1400 K in 9 ps and then to 100 K, and relaxed it. r²SCAN in our DFT code at 500 eV (PAW, Γ point, dipole correction) then relaxed it for up to 12 steps, towards 0.12 eV/Å. Atoms tagged 0 stayed where the potentials put them, and those tagged 2 moved as one body. The undoped stacks' and crystalline oxides' values were calculated beforehand in our DFT code, with the same PAW files. A threshold shift is the vacuum step of a blank, which is the same stack with a layer of HfO₂, less this stack's. The learned potential is poor for open 4f shells, so it melted La in place of Nd, and only the DFT relaxation tells the two apart. There Nd is trivalent, with its 4f electrons held in the core, so their levels are left out of the gap. The blank's layer has as many cations as this one. What HSE06 adds to the blank is taken from a blank with eight. No cell was tested for whether bonds still join the silica to the hafnia.", "check_against_measurements": "At this dose the method failed its check. With La, Al and Y, mean shifts from the blank were 0.165 V off, where predicting no shift gives 0.166, though the three came out in the measured order. From the stack with no layer, which wasn't the check's zero, they were 0.05 V off. The measured values were interpolated or scaled from other doses, and the other elements and quantities are unchecked at this one. No measured shift was compared for Nd.", "limits": "There is no silicon channel, gate metal or fixed charge, and the layer was put at the interface by hand. The potentials have no explicit long-range electrostatics. PET-MAD's energies favour large dipoles more than r²SCAN's do, so it probably exaggerates differences between layers. The slab's free faces can set its gap. The melt's height is fixed by an assumed volume for each oxide, which the added thickness mostly repeats.", "note": "This is one small glass. Its step scatters from glass to glass by 0.6 to 1.2 V, depending on the layer, so only the mean of many is a prediction. A state's shares are as our DFT code divides it among the atoms, and another division would give other shares.", "caution": "Some of these results are doubtful; see the notes after them.", "zero_of_the_shifts": "The blank only adds HfO₂ to HfO₂, which should shift nothing, yet its vacuum step lies 0.21 ± 0.05 V from that of the stack with no layer, for an unknown cause. So the zero of these shifts is unsure by about that much, and those from the blank were mostly more negative than the measured ones.", "threshold_shift_of_all_cells_V": {"mean": -0.3, "standard_error": 0.073, "cells": 127, "mean_from_the_stack_with_no_layer": -0.086}, "r2SCAN": {"vacuum_step_hafnia_less_silica_eV": -1.219, "slab_gap_eV": 4.274, "highest_filled_state_shares": {"O": 0.94, "Si": 0.0, "Hf": 0.04, "Nd": 0.02}, "lowest_empty_state_shares": {"O": 0.4, "Si": 0.0, "Hf": 0.6, "Nd": 0.0}, "threshold_shift_V": 0.526, "largest_force_left_eV_per_angstrom": 0.039, "dopants": {"Nd": {"effective_coordination_number": 5.36, "oxygen_bond_angstrom": 2.383, "share_of_its_oxygens_on_Si": 0.58, "share_of_its_oxygens_on_Hf": 0.47}}, "Si_O_Si_bridges": 44, "oxygens_on_one_Si": 8, "O_O_bonds": 0}, "structure_from_the_learned_potentials": {"cell_angstrom": [10.5, 10.5, 28.0], "elements": "O Si O O Si O O O O O O O Si Si O O Si Si O O Si O O O O O O Si Si O Si Si O Si Si Si O Si O O O Si Si O O O O O Si Si O O Si Si O O O O O O Si O O O O Si O O O O Si O O O O Hf O O Hf O O O O O O O Hf O O O O O O Hf O O O O Hf O O O Hf Hf O O Hf Hf O O O O O O O O Hf O Hf O Hf Hf O Hf O Hf O Hf O Hf Hf O Hf O O Hf O Hf Hf O O Hf O Hf Nd Nd O O Nd Nd O O O O", "tags": "1110101000100111000001001001111110110001010111110001001000010100101100101222221122111122212121221122121111222111111212221222212121112121222112111111111111", "positions_angstrom": [[2.19, 5.224, 10.374], [0.532, 8.264, 11.151], [10.327, 1.572, 10.848], [10.174, 3.996, 5.37], [6.647, 1.834, 11.855], [6.128, 1.006, 5.848], [5.82, 1.512, 10.467], [4.032, 7.667, 8.471], [0.287, 7.834, 7.686], [8.171, 8.088, 8.035], [6.03, 2.3, 13.198], [9.475, 1.37, 5.761], [5.433, 10.312, 6.742], [2.982, 3.997, 9.578], [9.842, 8.522, 10.032], [7.854, 0.551, 12.016], [9.619, 8.668, 8.435], [2.504, 10.096, 7.003], [2.319, 4.42, 5.748], [2.261, 8.677, 6.201], [0.765, 8.012, 6.141], [7.086, 6.912, 10.231], [1.303, 0.606, 6.631], [10.314, 9.224, 5.53], [8.308, 7.616, 12.706], [5.412, 8.695, 6.424], [7.575, 3.194, 5.672], [1.861, 3.381, 13.523], [4.304, 8.283, 11.997], [4.223, 4.082, 10.677], [6.986, 7.004, 11.891], [8.743, 1.45, 10.898], [10.192, 4.061, 9.944], [4.936, 7.294, 7.167], [3.338, 5.185, 11.547], [0.627, 2.998, 10.726], [6.409, 2.52, 7.974], [6.594, 1.3, 9.035], [6.242, 6.45, 7.614], [1.979, 2.735, 9.819], [8.523, 5.543, 8.594], [9.646, 6.879, 13.446], [10.264, 0.127, 6.415], [8.147, 1.08, 9.443], [0.843, 3.474, 12.242], [3.508, 8.68, 13.312], [3.965, 6.646, 11.782], [5.911, 8.222, 12.244], [9.132, 2.937, 6.078], [0.816, 5.0, 6.002], [6.099, 10.469, 8.225], [1.842, 7.891, 10.226], [6.217, 2.586, 6.349], [9.75, 4.507, 8.467], [0.23, 7.018, 12.193], [9.269, 3.171, 7.682], [0.504, 5.069, 7.6], [4.152, 6.164, 6.29], [0.719, 6.55, 5.438], [4.04, 9.121, 10.652], [3.755, 4.588, 6.521], [10.13, 0.511, 14.907], [2.544, 9.824, 8.596], [3.454, 4.271, 8.085], [0.724, 9.564, 12.058], [7.463, 6.754, 8.607], [2.985, 4.592, 13.037], [7.94, 2.825, 11.395], [3.888, 0.28, 6.601], [4.923, 3.544, 6.022], [3.086, 8.579, 9.459], [9.679, 10.195, 7.877], [4.058, 0.693, 18.992], [2.933, 2.534, 20.61], [0.207, 2.525, 20.805], [4.337, 7.775, 21.1], [2.965, 0.776, 22.561], [8.217, 0.777, 22.562], [0.037, 7.743, 16.952], [5.664, 4.674, 15.286], [0.201, 6.022, 20.809], [8.211, 4.276, 22.576], [9.873, 2.612, 16.903], [6.99, 1.042, 18.46], [7.293, 3.267, 16.651], [1.434, 7.824, 18.574], [9.584, 4.272, 21.101], [2.961, 4.274, 22.571], [0.526, 0.77, 22.62], [6.932, 4.195, 18.895], [2.924, 6.019, 20.613], [9.398, 5.92, 16.886], [8.174, 6.02, 20.615], [8.214, 5.845, 18.554], [8.184, 2.536, 20.615], [0.208, 9.52, 20.802], [3.969, 7.772, 18.9], [4.011, 9.585, 16.884], [1.675, 2.524, 22.193], [8.214, 7.773, 22.566], [1.255, 9.44, 16.634], [5.772, 7.78, 22.63], [5.252, 7.8, 17.132], [0.34, 4.432, 16.592], [2.39, 1.891, 13.692], [1.401, 6.246, 16.66], [4.337, 4.276, 21.1], [6.926, 2.528, 22.197], [5.454, 9.524, 20.809], [6.618, 0.371, 15.633], [1.743, 4.082, 18.003], [1.726, 1.03, 17.958], [9.127, 7.78, 18.838], [4.104, 4.362, 18.935], [9.484, 0.773, 18.851], [0.522, 7.773, 22.625], [5.615, 4.349, 17.289], [5.777, 0.776, 22.623], [9.589, 7.771, 21.098], [5.77, 4.276, 22.629], [8.114, 9.718, 18.578], [4.343, 0.778, 21.097], [2.962, 7.773, 22.568], [6.921, 6.025, 22.201], [5.458, 2.529, 20.808], [8.246, 2.682, 18.349], [5.45, 6.028, 20.814], [2.637, 9.557, 18.354], [2.932, 9.523, 20.612], [2.682, 6.086, 18.351], [10.476, 0.629, 16.852], [4.05, 6.075, 16.861], [1.674, 9.52, 22.193], [9.499, 4.281, 18.97], [8.184, 9.523, 20.613], [3.033, 2.523, 18.503], [0.52, 4.272, 22.627], [9.594, 0.772, 21.095], [6.924, 9.525, 22.195], [4.532, 2.476, 17.124], [9.127, 9.493, 16.855], [1.67, 6.02, 22.197], [6.543, 6.312, 17.611], [5.483, 0.595, 17.181], [4.596, 6.323, 14.306], [1.715, 10.215, 13.924], [6.335, 9.199, 18.017], [9.281, 5.403, 13.925], [8.063, 9.714, 14.433], [7.49, 3.918, 14.188], [1.199, 3.929, 14.897], [10.006, 7.871, 14.738], [5.87, 7.897, 15.292], [6.497, 5.702, 12.713]]}, "structure_after_r2SCAN": {"cell_angstrom": [10.5, 10.5, 28.0], "elements": "O Si O O Si O O O O O O O Si Si O O Si Si O O Si O O O O O O Si Si O Si Si O Si Si Si O Si O O O Si Si O O O O O Si Si O O Si Si O O O O O O Si O O O O Si O O O O Si O O O O Hf O O Hf O O O O O O O Hf O O O O O O Hf O O O O Hf O O O Hf Hf O O Hf Hf O O O O O O O O Hf O Hf O Hf Hf O Hf O Hf O Hf O Hf Hf O Hf O O Hf O Hf Hf O O Hf O Hf Nd Nd O O Nd Nd O O O O", "tags": "1110101000100111000001001001111110110001010111110001001000010100101100101222221122111122212121221122121111222111111212221222212121112121222112111111111111", "positions_angstrom": [[2.283, 5.292, 10.339], [0.616, 8.324, 11.094], [10.345, 1.664, 10.878], [10.174, 3.996, 5.37], [6.638, 1.941, 11.818], [6.128, 1.006, 5.848], [5.819, 1.528, 10.458], [4.032, 7.667, 8.471], [0.287, 7.834, 7.686], [8.171, 8.088, 8.035], [6.015, 2.495, 13.115], [9.475, 1.37, 5.761], [5.433, 10.312, 6.742], [3.04, 4.024, 9.585], [9.881, 8.544, 10.022], [7.883, 0.678, 12.016], [9.619, 8.668, 8.435], [2.504, 10.096, 7.003], [2.319, 4.42, 5.748], [2.261, 8.677, 6.201], [0.765, 8.012, 6.141], [7.121, 6.982, 10.188], [1.303, 0.606, 6.631], [10.314, 9.224, 5.53], [8.446, 7.753, 12.587], [5.412, 8.695, 6.424], [7.575, 3.194, 5.672], [2.098, 3.527, 13.432], [4.438, 8.432, 11.872], [4.339, 4.169, 10.605], [7.108, 7.162, 11.81], [8.762, 1.554, 10.868], [10.235, 4.096, 9.942], [4.936, 7.294, 7.167], [3.489, 5.319, 11.444], [0.692, 3.06, 10.736], [6.409, 2.52, 7.974], [6.594, 1.3, 9.035], [6.242, 6.45, 7.614], [2.041, 2.767, 9.841], [8.523, 5.543, 8.594], [9.779, 7.003, 13.334], [10.264, 0.127, 6.415], [8.158, 1.116, 9.438], [0.988, 3.574, 12.222], [3.653, 8.794, 13.201], [4.124, 6.786, 11.638], [6.041, 8.386, 12.098], [9.132, 2.937, 6.078], [0.816, 5.0, 6.002], [6.099, 10.469, 8.225], [1.918, 7.899, 10.202], [6.217, 2.586, 6.349], [9.75, 4.507, 8.467], [0.351, 7.053, 12.095], [9.269, 3.171, 7.682], [0.504, 5.069, 7.6], [4.152, 6.164, 6.29], [0.719, 6.55, 5.438], [4.11, 9.256, 10.548], [3.755, 4.588, 6.521], [10.371, 0.8, 14.509], [2.544, 9.824, 8.596], [3.454, 4.271, 8.085], [0.824, 9.641, 11.959], [7.463, 6.754, 8.607], [3.178, 4.764, 12.946], [7.934, 2.926, 11.327], [3.888, 0.28, 6.601], [4.923, 3.544, 6.022], [3.127, 8.608, 9.436], [9.679, 10.195, 7.877], [4.338, 1.082, 18.573], [3.246, 2.942, 20.182], [0.52, 2.933, 20.377], [4.65, 8.183, 20.672], [3.278, 1.184, 22.133], [8.53, 1.185, 22.133], [0.292, 8.115, 16.622], [5.831, 4.901, 14.998], [0.514, 6.43, 20.381], [8.524, 4.684, 22.148], [10.092, 2.949, 16.523], [7.263, 1.418, 18.075], [7.52, 3.558, 16.284], [1.737, 8.25, 18.181], [9.897, 4.68, 20.672], [3.274, 4.682, 22.143], [0.839, 1.178, 22.192], [7.247, 4.571, 18.513], [3.237, 6.427, 20.185], [9.632, 6.347, 16.54], [8.487, 6.428, 20.187], [8.456, 6.25, 18.153], [8.497, 2.944, 20.187], [0.521, 9.928, 20.373], [4.262, 8.184, 18.488], [4.311, 9.989, 16.44], [1.988, 2.932, 21.764], [8.527, 8.181, 22.138], [1.549, 9.813, 16.184], [6.085, 8.188, 22.202], [5.536, 8.2, 16.718], [0.53, 4.799, 16.369], [2.665, 2.048, 13.562], [1.626, 6.595, 16.326], [4.65, 4.684, 20.672], [7.239, 2.936, 21.769], [5.766, 9.932, 20.38], [6.958, 0.679, 15.267], [2.005, 4.488, 17.719], [2.006, 1.416, 17.521], [9.424, 8.183, 18.448], [4.397, 4.76, 18.52], [9.771, 1.158, 18.444], [0.835, 8.181, 22.197], [5.878, 4.705, 16.964], [6.09, 1.184, 22.195], [9.902, 8.179, 20.669], [6.083, 4.684, 22.201], [8.381, 10.117, 18.172], [4.656, 1.186, 20.668], [3.275, 8.181, 22.14], [7.234, 6.433, 21.772], [5.771, 2.937, 20.379], [8.528, 3.037, 17.958], [5.763, 6.436, 20.386], [2.954, 9.966, 17.923], [3.244, 9.931, 20.184], [2.952, 6.489, 17.954], [10.741, 1.005, 16.434], [4.276, 6.516, 16.435], [1.987, 9.928, 21.764], [9.809, 4.684, 18.51], [8.496, 9.931, 20.185], [3.293, 2.905, 18.081], [0.833, 4.68, 22.198], [9.907, 1.18, 20.667], [7.237, 9.933, 21.766], [4.79, 2.854, 16.732], [9.411, 9.864, 16.47], [1.983, 6.428, 21.768], [6.762, 6.679, 17.263], [5.784, 0.997, 16.743], [4.795, 6.558, 14.071], [1.955, 10.401, 13.712], [6.617, 9.585, 17.611], [9.44, 5.548, 13.876], [8.381, 9.891, 14.144], [7.594, 4.082, 13.93], [1.498, 4.103, 14.805], [10.177, 8.113, 14.501], [6.203, 8.154, 14.911], [6.627, 5.853, 12.598]]}, "notes_on_the_results": {"known_limit": "Where our DFT code holds a lanthanide's 4f shell in the core, it uses pslibrary's PAW files with an added f projector. That projector was set by agreement with VASP, so a repeat in VASP isn't wholly independent. "}, "run_times": ["melt and quench of 2 cells with the learned potential PET-MAD, 64 runs (154 atoms): 2,499 to 5,071 s each on 4 vCPUs (AMD EPYC, Intel Xeon).", "r²SCAN relaxation in our DFT code, 127 runs (154 atoms): 107 to 627 s each on 16 vCPUs (AMD EPYC, Intel Xeon).", "HSE06 single point in our DFT code, 4 runs (154 atoms): 523 to 857 s each on 16 vCPUs (AMD EPYC, Intel Xeon)."]}